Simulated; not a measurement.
{"formula": "BaCaAu2Ga2", "space_group": "P-3m1", "property": "Mössbauer parameters", "of": {"nucleus": "197Au"}, "method": {"name": "r²SCAN", "program": "dft", "known_error": "Those of linear gold(I) were 11 to 38% too small, and those of square-planar gold(III) up to 1.9 mm/s off, most of all where the measured one is near zero."}, "notes": ["Spin–orbit coupling is left out, which can move the gradients at and beside Au. In our tests it moved some heavy elements' by next to nothing, and Bi's in Bi₂Se₃ by over half.", "The line was fitted to shifts from −1.47 to +2.45 mm/s, so one outside that range may be further off."], "structure": {"cell": {"a": 4.6, "c": 8.102}, "sites": [["Ba", "1a", 0, 0, 0], ["Ca", "1b", 0, 0, 0.5], ["Au", "2d", "1/3", "2/3", 0.3006], ["Ga", "2d", "1/3", "2/3", 0.6996]], "relaxed_in": "r²SCAN", "starting_structure": "a calculated one from the Alexandria database"}, "values": {"sites": {"Au": {"isomer_shift_mm_per_s": null, "quadrupole_splitting_mm_per_s": 2.62, "Vzz_1e21_V_per_m2": 24.7, "asymmetry": 0, "Vzz_axis": "along c"}}}, "ground_state": {"method": "r²SCAN", "program": "dft", "energy_above_hull_meV_per_atom": 42, "magnetic_order": "none"}, "notes_on_the_results": {"notes": ["The parameters are for atoms at rest. Velocities are for the γ ray of 77.3 keV. The splitting has the sign of eQVzz, for the ground level's tabulated quadrupole moment Q of +547 mb (Stone, IAEA, INDC(NDS)-0833, 2021).", "At Au the isomer shift comes out as +4.91 mm/s.", "By Löwdin's projections in the DFT code, Au's d orbitals hold 9.59 electrons, and dxy + dx²−y² − (dxz + dyz)/2 − dz² is −0.05, with z along the axis of Vzz. These counts move charge from anions to cations, so they compare only between sites with like neighbours, and to about 0.03 electron. A positive imbalance makes Vzz more positive, but uneven p orbitals, which aren't counted, often outweigh it.", "The isomer shift is against a source in Pt, from the density at the nucleus by a straight line that is fitted to the measured shifts of 12 sites. It misses those by nearly a fifth of their range, so the shift isn't given as a value."]}, "run_times": {"this_property": ["r²SCAN single point with electric field gradients (6 atoms, 3,240 k-points): 76 s on 4 vCPUs (Intel Xeon).", "r²SCAN single point with electric field gradients on a coarser k-mesh as a check (6 atoms, 1,536 k-points): 77 s on 4 vCPUs (Intel Xeon).", "r²SCAN single point (6 atoms, 726 k-points): 16 s on 4 vCPUs (AMD EPYC).", "Together these used 11 vCPU-minutes."]}}